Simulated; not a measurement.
{"formula": "HfSn", "space_group": "P2_13", "property": "plasma frequency and Fermi velocity", "method": {"name": "r²SCAN", "program": "The DFT code and BoltzTraP2 26.3.1", "known_error": "In our tests on 28 metals, its plasma frequencies missed the measured ones by 13% in the median and were mostly too high, most of all in the magnets Fe and FeSn, at 1.7 and 2.6 times the measured."}, "notes": ["BoltzTraP2 interpolated the bands from 195 irreducible k-points. The sums over the Fermi surface are at 300 K, without spin–orbit coupling. The plasma frequency is Drude's, unscreened. All electrons are taken to have one mean free path λ, which isn't calculated. Correlations that make electrons heavier are left out."], "structure": {"cell": {"a": 5.643}, "sites": [["Hf", "4a", 0.107, 0.107, 0.107], ["Sn", "4a", 0.4066, 0.4066, 0.4066]], "relaxed_in": "r²SCAN", "starting_structure": "a measured one from the Crystallography Open Database"}, "values": {"plasma_frequency_eV": 3.3, "rms_fermi_velocity_1e5_m_per_s": 3.24, "resistivity_times_mean_free_path_1e-16_ohm_m2": 15.7}, "ground_state": {"method": "r²SCAN", "program": "dft", "energy_above_hull_meV_per_atom": 98, "magnetic_order": "none"}, "notes_on_the_results": {"notes": ["On their own k-mesh, these sums have 0.89 states per eV and atom at the Fermi level."]}, "run_times": {"this_property": ["r²SCAN single point with band energies, 2 runs (8 atoms, 250 k-points): 13 s (bands at 35 k-points) and 21 s (bands at 88 k-points) on 4 vCPUs (AMD EPYC).", "r²SCAN single point with band energies, 3 runs (8 atoms, 250 k-points): from 15 s (bands at 195 k-points) to 24 s (bands at 320 k-points) on 16 vCPUs (AMD EPYC), summing to 59 s.", "BoltzTraP2, band interpolation and Boltzmann transport, 3 runs (8 atoms, 6 bands): from 3 s (35 irreducible k-points) to 3 s (195 irreducible k-points) on 4 vCPUs (AMD EPYC), summing to 9 s.", "Together these used 19 vCPU-minutes."]}}